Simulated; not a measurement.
{"formula": "Ba2ErSbO6", "space_group": "Fm-3m", "property": "band gap under pressure", "method": {"name": "r²SCAN, from cells of slightly less and more volume with the shape and atoms relaxed, at 0 K", "program": "our DFT code", "known_error": "In our tests of r²SCAN on nine mostly stiff crystals without moments, the gap's dE/d ln V was on average 1.0 eV from the measured one and its dE/dP 7 meV per GPa, though a soft crystal's error per GPa can be many times that; none of those tests used our PAW files with 4f in the core."}, "notes": ["With 4f held in the core, the band edges are those of the other electrons, and the real crystal may have a 4f level between them.", "The slopes leave out spin–orbit coupling, which can change them.", "The remaining notes are on the crystal's structure and ground state.", "Er is calculated as trivalent, with its 4f electrons held in the core, so their moment and levels are left out. Its PAW file is pslibrary's, regenerated with an added f projector that was set by agreement with VASP.", "The gap in r²SCAN is usually too narrow, but the 4f levels that are left out, above all Pr's and Tb's, can really lie inside a wide gap, and make the real one narrower still.", "The ground state's values with spin–orbit coupling are our DFT code's without it, plus the changes that VASP finds in r²SCAN, since our DFT code can't add it with our PAW files that hold 4f electrons in the core."], "structure": {"cell": {"a": 8.393}, "sites": [["Ba", "8c", 0.25, 0.25, 0.25], ["Er", "4a", 0, 0, 0], ["Sb", "4b", 0.5, 0.5, 0.5], ["O", "24e", 0.2626, 0, 0]], "relaxed_in": "r²SCAN", "starting_structure": "a measured one from the Crystallography Open Database"}, "values": {"gap_slope_with_pressure_meV_per_GPa": 79.7, "gap_slope_with_log_volume_eV": -11.9, "least_direct_gap_slope_with_log_volume_eV": -11.9, "hydrostatic_bulk_modulus_GPa": 149}, "ground_state": {"method": "r²SCAN", "program": "our DFT code", "energy_above_hull_meV_per_atom": 0, "band_gap_eV": 4.59, "band_gap_with_spin_orbit_eV": 4.58, "magnetic_order_without_4f_moments": "none"}, "notes_on_the_results": {"notes": ["With 2% less and more volume (steps of 0.02 in ln V), and the shape and atoms relaxed, the pressure changes by +3.12 and −2.84 GPa, which is a bulk modulus of 149 GPa.", "The r²SCAN gap changes by +241 meV when squeezed and by −234 meV when stretched, so dE/d ln V is −11.89 eV and dE/dP is 79.7 meV per GPa.", "The gap stays direct, so the least direct gap has nearly the same slope."]}, "run_times": {"this_property": ["Our DFT code, r²SCAN relaxation in a fixed cell, 3 runs (10 atoms, 7×7×7 k-mesh): from 13 s (1 step) to 20 s (3 steps) on 4 vCPUs (AMD EPYC), summing to 52 s.", "Our DFT code, r²SCAN single point with band energies, 3 runs (10 atoms, 4×4×4 k-mesh, bands at 22 k-points): 8 to 10 s each on 4 vCPUs (AMD EPYC), summing to 27 s.", "Together these used 5.3 vCPU-minutes."]}}